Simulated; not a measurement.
{"what": "The passage of one Mn atom through graphene with a four-atom hole (one C and its three neighbours).", "series": ["Metals through graphene with a four-atom hole (one C and its three neighbours) (the metal changes)", "Mn through openings in graphene (the opening changes)"], "method": "Plane-wave PAW DFT in our DFT code, with a smooth cutoff about 480 eV, Gaussian smearing of 0.05 eV, a dipole correction and a search for lower electronic states at each minimum and top. Structures, and every value that names no other method, are from r²SCAN+rVV10 on a shifted 2×2 k-mesh, at its own lattice constant. The values of HSE06+rVV10, rev-vdW-DF2, RPBE are single points at those structures, and not their own minima or saddles. HSE06's rVV10 has our DFT code's own fitted damping. RPBE has no dispersion. Each value under energies includes the change that r²SCAN+rVV10 gave on a shifted 4×4 k-mesh. The periodic cell is neutral, with one guest, and the sheet free-standing, with no substrate, metal film or field. Energies are static, with no zero-point or thermal terms, and with collinear spin and no spin–orbit coupling.", "search": "The learned potential PET-MAD-S 1.6 proposed the structures: it dropped the atom on up to ten spots of each face (or of one, where they're alike) and put it at 16 random places in the sheet, all within 3.0 Å of the defect's middle. The minima and tops given here were then relaxed in r²SCAN+rVV10, with every atom free and the cell fixed, the tops by a climbing elastic band. The atom was also dropped into the widest channel in r²SCAN+rVV10 itself. The path is the lowest over all those hops, which may be joined through copies by symmetry. Hops that looked far lower than the highest weren't climbed. No path was tried on which the atom stays behind in place of one of the sheet's, so a lower route may exist. The landings and the path were chosen on the coarser k-mesh. In choosing the deepest minimum, one more within 0.15 eV of the lowest was also compared on the finer one.", "lab_check": "The barriers are unchecked, as we found no measured one for a metal's passage through a known opening. Against related measurements, mostly on supported sheets or bulk crystals, r²SCAN+rVV10 missed two of our marks. Taking a top under the free atom's energy plus 0.3 eV as passable, it gave 4 of 5 reported outcomes (3 of them inferred with DFT's help), but not the only one that was blocked, Au at bilayer silica. For K on graphene it gave a binding 46% (0.46 eV) stronger, and a height just over 7% lower, than those on graphite, against marks of 25% and 7%. It met our marks on 6 bond lengths in graphene's holes (1.2% off on average; 4 are EXAFS fits of N-doped carbon powders) and on adatoms' sites and magnetism (5 of 6 right, but not Co's site).", "known_errors": "The search can miss a lower path or minimum. A second one, with other random starts and twice the effort, moved 5 of 58 random cases' barriers by over 0.1 eV: one down by 0.4 eV (53%), and four up by 8 to 14%. Another learned potential led DFT to a barrier over 0.1 eV lower in 2 of 27 (by 4 to 5%), and to such a deeper minimum in 1 of 28 (by 7% of its binding). Cells about twice as large moved 10 barriers by 0.05 eV on average (1.5% of their mean, but 45% of the smallest), and their binding energies by up to 7%, though the cases that depend most on the k-mesh weren't among them. In 4 cases VASP, on the same structures, differed by up to 0.02 eV in the barrier (at most 8%) and up to 0.13 eV in the binding energy (29% of that one).", "definitions": "A minimum counts if the guest has pulled none of the sheet's atoms from its place and lies within 3.8 Å of the defect's axis, or else only where no other was found. A landing is the lowest such one that an atom dropped from that side relaxed into, which can lie within the sheet, or at which the proposed paths stopped at over 0.5 Å from the middle on that side, if the way from there has the same top. A barrier is the path's top over that landing, so it leaves out the energy to get away again afterwards. The binding energy is the free atom's and the empty sheet's, less that of the deepest minimum that counts, which needn't lie on the path. A height is over the sheet's middle plane, as that lies about the atom. The solid metal is Mn started in its antiferromagnetic γ form, which in r²SCAN+rVV10 slides to bcc.", "empty_sheet": {"cell": "C68", "unstrained_lattice_constant_A": 2.455, "faces_are_alike": true, "widest_straight_channel_radius_to_the_nuclei_A": 2.25, "buckling_A": 0.0, "cell_moment_muB": {"r²SCAN+rVV10": 1.0, "HSE06+rVV10": 1.0, "rev-vdW-DF2": 0.0, "RPBE": 0.0}, "about_the_moments": "On the finer k-mesh r²SCAN+rVV10 gives the cell 1.22 μB, so these moments, and the splitting of any levels, come partly from the coarser one.", "work_function_of_the_upper_face_eV": 4.84, "about": "This is the lowest form that was found from starts near the plain cut. One whose atoms have hopped to other sites could be lower.", "largest_move_as_the_opening_relaxed_A": 0.43}, "free_atom_moment_muB": {"r²SCAN+rVV10": 5.0, "HSE06+rVV10": 5.0, "rev-vdW-DF2": 5.0, "RPBE": 5.0}, "outcome": "From above the atom relaxes as far as it does from below, so no barrier was found on the way in. What holds it back is the depth of its minimum. Another drop stopped further out, at a height of 1.9 Å and 1.8 eV higher in r²SCAN+rVV10, and the hop in from there wasn't climbed. In r²SCAN+rVV10 the opening holds the atom 3.2 eV more tightly than the perfect sheet does, so getting away costs more than passing.", "energies": {"barrier_from_above_eV": {"r²SCAN+rVV10": 0.0}, "binding_energy_eV": {"r²SCAN+rVV10": 3.57, "HSE06+rVV10": 3.04, "rev-vdW-DF2": 3.23, "RPBE": 2.43}, "deepest_minimum_over_the_solid_metal_eV": {"r²SCAN+rVV10": -0.12}, "deepest_minimum_over_an_adatom_on_the_perfect_sheet_eV": {"r²SCAN+rVV10": -3.16, "HSE06+rVV10": -3.0, "rev-vdW-DF2": -3.03, "RPBE": -2.66}}, "agreement": {"binding_energy": "The 4 functionals span 1.14 eV (32% of r²SCAN+rVV10's value), and agree on the sign."}, "landing_from_above": {"height_A": 0.0, "nearest_neighbours_A": {"C": [1.89, 1.89]}, "guest_hirshfeld_moment_muB": 3.68, "guest_bader_charge_e": 1.22, "sheet_bonds_opened": ["C–C from 1.73 to 2.48 Å"], "largest_move_of_a_sheet_atom_A": 0.38, "cell_moment_muB": {"r²SCAN+rVV10": 3.0, "HSE06+rVV10": 3.0, "rev-vdW-DF2": 3.0, "RPBE": 3.0}, "work_function_of_the_upper_face_eV": 4.38}, "structures": {"about": "Cartesian positions in Å, from r²SCAN+rVV10, of the guest and of 24 of the sheet's atoms about its way.", "cell": [[14.728, 0.0, 0.0], [-7.364, 12.755, 0.0], [0.0, 0.0, 14.0]], "empty": ["C -0.87 2.08 0.00", "C -1.16 3.49 0.00", "C 2.44 -4.18 0.00", "C 1.37 -1.79 0.00", "C 2.44 -2.75 0.00", "C 2.23 -0.29 0.00", "C 3.61 -0.74 0.00", "C 0.87 2.08 0.00", "C 2.08 1.20 0.00", "C 0.00 4.28 0.00", "C 1.16 3.49 0.00", "C 3.71 -2.14 0.00", "C 4.84 -0.02 0.00", "C 3.50 2.02 0.00", "C 4.80 1.39 0.00", "C -3.61 -0.74 0.00", "C -3.71 -2.14 0.00", "C -2.44 -2.76 0.00", "C -2.24 -0.28 0.00", "C -3.50 2.02 0.00", "C -2.09 1.21 0.00", "C 0.00 -4.04 0.00", "C -1.37 -1.79 0.00", "C 0.00 -2.41 0.00"], "landing_from_above": ["Mn 0.57 -0.32 0.00", "C -0.93 2.10 0.00", "C -1.15 3.51 -0.01", "C 2.42 -4.23 0.00", "C 1.17 -2.11 0.00", "C 2.40 -2.81 0.00", "C 2.42 0.04 0.01", "C 3.63 -0.68 0.01", "C 1.02 2.17 0.00", "C 2.32 1.44 0.00", "C 0.00 4.31 -0.01", "C 1.19 3.56 -0.01", "C 3.64 -2.10 0.00", "C 4.88 0.02 0.01", "C 3.61 2.15 0.00", "C 4.87 1.43 0.01", "C -3.62 -0.76 0.00", "C -3.73 -2.16 0.00", "C -2.49 -2.81 0.00", "C -2.28 -0.25 0.00", "C -3.50 2.02 0.01", "C -2.12 1.22 0.00", "C -0.05 -4.20 0.00", "C -1.38 -1.95 0.00", "C -0.09 -2.72 0.00"]}, "run_times": ["relaxation with r²SCAN+rVV10 in our DFT code (2 atoms): 4 s on 8 vCPUs (AMD EPYC).", "starting structures, relaxed by the learned potential PET-MAD-S 1.6 (68 atoms): 57 s on 4 vCPUs (AMD EPYC).", "r²SCAN+rVV10 relaxations in our DFT code, with searches for lower electronic states, 23 runs (68 to 69 atoms): 73 to 280 s each on 16 vCPUs (AMD EPYC).", "a search for resting places and paths, by the learned potential PET-MAD-S 1.6 (69 atoms): 145 s on 8 vCPUs (AMD EPYC).", "single points in our DFT code, with searches for lower electronic states, by r²SCAN+rVV10, rev-vdW-DF2, RPBE, 4 runs (1 to 69 atoms): 38 to 214 s each on 16 vCPUs (AMD EPYC).", "HSE06+rVV10 single point in our DFT code, started from r²SCAN+rVV10's, with searches for lower electronic states (69 atoms): 29 s on one H100.", "HSE06+rVV10 single point in our DFT code, started from r²SCAN+rVV10's, with searches for lower electronic states, 2 runs (1 to 68 atoms): 14 to 62 s each on one H200.", "r²SCAN+rVV10 relaxation of the solid metal in our DFT code (2 atoms): 13 s on 8 vCPUs (AMD EPYC)."]}